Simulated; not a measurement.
{"formula": "SrPrCuSe2S", "space_group": "Cmcm", "property": "refractive index and optical absorption", "method": {"name": "r²SCAN by independent particles, moved to HSE06's gap, without excitons, local fields, phonons or spin–orbit coupling", "program": "our DFT code", "known_error": "We have no test with 4f electrons held in the core, and in our tests on 54 other crystals with direct gaps over 1.2 eV, it missed the refractive index measured below the gap by 3% on average."}, "notes": ["The 4f electrons of Pr are held in the core, so every transition from or to them is missing, and the real crystal can absorb light below these onsets.", "The onsets share the error of HSE06's gap. In our tests on 80 compounds of Cu or Ag, HSE06 missed the measured gap by 0.35 eV on average, and was usually too narrow.", "Coordinates of k are in the reciprocal axes of the conventional cell.", "The remaining notes are on the crystal's structure and ground state.", "Pr is calculated as trivalent, with its 4f electrons held in the core, so their moment and levels are left out. Its PAW file is pslibrary's, regenerated with an added f projector that was set by agreement with VASP.", "r²SCAN puts Cu's and Ag's filled d levels too high, so such a compound's gap is typically 0.6 to 1.1 eV too narrow, and can close."], "structure": {"cell": {"a": 4.123, "b": 13.432, "c": 10.759}, "sites": [["Sr", "4c", 0, 0.2614, 0.25], ["Pr", "4a", 0, 0, 0], ["Cu", "4c", 0, 0.5262, 0.25], ["Se", "8f", 0, 0.3547, 0.5756], ["S", "4c", 0, 0.9275, 0.25]], "relaxed_in": "r²SCAN", "starting_structure": "a calculated one from the Open Quantum Materials Database"}, "values": {"refractive_index_at_long_wavelengths": 2.55, "electronic_permittivity": 6.52, "refractive_index_at_589_nm": 2.78, "refractive_index_at_589_nm_by_polarisation": {"along a": 2.82, "along b": 2.74, "along c": 2.78}, "birefringence_at_long_wavelengths": 0.077, "birefringence_at_589_nm": 0.076, "abbe_number": null, "onset_of_direct_absorption_at_1_per_μm_eV": 2.44, "onset_above_band_gap_eV": 0.67, "onset_of_direct_absorption_at_10_per_μm_eV": 3.36, "direct_absorption_at_589_nm_per_μm": 0, "efficiency_of_an_ideal_solar_cell_0.5_μm_thick_by_direct_absorption_percent": 10.3}, "ground_state": {"method": "r²SCAN", "program": "our DFT code", "energy_above_hull_meV_per_atom": 4, "magnetic_order_without_4f_moments": "none"}, "notes_on_the_results": {"notes": ["Every transition is moved up by 0.62 eV, which makes the least direct gap 2.17 eV, as in HSE06. The band gap in HSE06 is 1.77 eV, and without phonons nothing is absorbed between the two.", "The transition across r²SCAN's least direct gap, at the zone-boundary point k = (0, 1, 0), is weak: its Kane energy 2|p|²/m is 0.03 eV, as a mean over polarisations (0.01 along a, 0.00 along b and 0.07 along c). That is summed over the 2 transitions within about 0.03 eV of the lowest. The first transition at that point whose mean Kane energy is 1 eV or more lies 1.28 eV higher.", "Some polarisation reaches 1 per μm at 2.41 eV, and at 2.63 eV all of them do, a spread of 0.22 eV. By axis, it is first reached at 2.55 eV along a, 2.41 eV along b and 2.63 eV along c.", "Up to 9 eV, the mean ε₂, smoothed by 0.1 eV, has peaks of 11 at 4.2 eV, 8.6 at 6.4 eV and 8.5 at 7.4 eV.", "The mean index rises by 0.2321 from 656 to 486 nm, for an Abbe number of 7.7, which doesn't count, since the crystal absorbs at or near those wavelengths.", "Sunlight (AM1.5G) offers 20.5 mA/cm² above the band gap of 1.77 eV, of which a film 500 nm thick on a mirror, with no reflection at its front, absorbs 7.7 by direct transitions. With only the radiative loss of a perfect absorber with that gap, a film's efficiency would be 10.3%. With so indirect a gap a real film also absorbs with a phonon's help, as silicon does, and could be far more efficient."]}, "run_times": {"this_property": ["Our DFT code, HSE06 single point with band energies (12 atoms, 81 k-points, bands at 5 k-points): 2.6 min on 16 vCPUs (AMD EPYC).", "Our DFT code, r²SCAN single point with independent-particle optics (12 atoms, 81 k-points, 153 bands, k·p interpolation between the k-points): 48 s on 4 vCPUs (AMD EPYC).", "Our DFT code, r²SCAN single point with independent-particle optics (12 atoms, 81 k-points, 1 k-point for the optics, 42 empty bands): 15 s on 4 vCPUs (AMD EPYC).", "Together these used 47 vCPU-minutes."]}}